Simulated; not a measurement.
{"formula": "BaTi4O9", "space_group": "Pmmn", "property": "point defect", "of": {"defect": "N on O's site", "site": ["O", "4e", 0.25, 0.5956, 0.938]}, "method": {"name": "r²SCAN supercell at one k-point, searched from several starting structures in PBEsol, relaxed in VASP, given its energies by single points in our DFT code, corrected for its size, and set against HSE06's band edges, with VASP's changes of energy in a larger supercell of 224 atoms", "program": "VASP 6.6.1 for the supercells' structures, with our DFT code for their energies, our DFT code for the band edges and the permittivity, and pydefect 0.10.1 for the correction", "known_error": "Twenty-four acceptors' levels were 0.26 eV from measured ones on average, and mostly too deep; formation energies were 0.5 eV off for Schottky and Frenkel pairs, nearly all in halides, and a like calculation of neutral oxygen vacancies was 0.8 eV off; those tests had no larger supercell, with which 21 acceptors' error fell from 0.22 to 0.16 eV. All those tests but the oxygen vacancies' had VASP's energies for the supercells, and not our DFT code's. The cells weren't relaxed again in our DFT code, which would usually change the energies only slightly. A capture's relaxation and emission peak are more sensitive to that."}, "notes": ["The remaining notes are on the crystal's structure and ground state.", "In a wide-gap oxide of Ti, V, Nb, Ta, Mo or W, the gap in r²SCAN is typically 0 to 15% below the measured edge of absorption, by our tests."], "caution": "Some of these results are doubtful; see the notes after them.", "structure": {"origin_choice": 2, "cell": {"a": 3.786, "b": 14.571, "c": 6.323}, "sites": [["Ba", "2a", 0.25, 0.25, 0.2118], ["Ti", "4e", 0.25, 0.538, 0.695], ["Ti", "4e", 0.25, 0.6284, 0.248], ["O", "2b", 0.25, 0.75, 0.1604], ["O", "4e", 0.25, 0.0104, 0.3485], ["O", "4e", 0.25, 0.0994, 0.7593], ["O", "4e", 0.25, 0.5956, 0.938], ["O", "4e", 0.25, 0.6511, 0.5431]], "relaxed_in": "r²SCAN", "starting_structure": "a calculated one from the Materials Project"}, "values": {"host_band_gap_eV": 4.43, "stable_charges": null, "transition_levels": [{"charges": "+3/+2", "above_valence_band_eV": 1.52, "below_conduction_band_eV": 2.91}, {"charges": "+2/+1", "above_valence_band_eV": null, "below_conduction_band_eV": null}, {"charges": "+1/-1", "above_valence_band_eV": null, "below_conduction_band_eV": null}], "formation_energy_with_fermi_level_at_valence_band_top_eV": {"+3": -3.58, "+2": -2.05, "+1": null, "0": 2.8, "-1": 4.68}, "formation_energy_with_fermi_level_in_mid_gap_eV": null, "growth_for_these_energies": {"favours_the_defect": "most", "chemical_potentials_from_elements_at_0_K_eV": {"N": -1.03, "O": -3.57}, "in_equilibrium_with": ["the phases into which the crystal would decompose, in its place", "N₂ gas at 1000 K and 1 bar", "solid Ba₂Ti₉O₂₀ from the Materials Project", "solid Ba₄Ti₁₃O₃₀ from the Materials Project", "solid TiN from the Materials Project"]}, "unpaired_electrons": {"+3": null, "+2": 1, "+1": 0, "-1": 0}, "capture_of_a_carrier": {"charge_before": 0, "captures": "electron", "zero_phonon_line_eV": 2.55, "relaxation_energy_eV": 1.21, "mean_phonon_energy_meV": 66, "huang_rhys_factor": null, "classical_barrier_to_nonradiative_capture_eV": null, "emission_peak_if_radiative_eV": 1.34, "emission_width_at_300_K_eV": 0.72}}, "ground_state": {"method": "r²SCAN", "program": "our DFT code", "energy_above_hull_meV_per_atom": 9, "magnetic_order": "none"}, "notes_on_the_results": {"notes": ["Charges from +3 to −1 were calculated, in a supercell of 112 atoms whose images lie 9.9 Å apart. There, at one mean-value k-point, away from Γ, VASP relaxed 86 defect structures with PBEsol, and then, with r²SCAN, the best at each charge that the defect held. A relaxation stops, often at its first step in the second functional, once it is predicted to gain under 4 meV more in the first or 8 meV in the second, and that gain is counted. One that runs out of steps may have up to 50 meV left. The size correction (after Kumagai and Oba) uses a static permittivity of 37 to 57 by axis. Each of three sites of O had its own search through the charges. The numbers here are for the site O4, on which the defect costs least in r²SCAN, to within 0.05 eV, at a charge of +2. Of the five sites that O has, only three were calculated.", "Aligned by the mean electrostatic potential, HSE06's valence-band top lies 0.67 eV below r²SCAN's, and its conduction-band bottom 0.55 eV above r²SCAN's, whose gap is 3.21 eV with the supercell's settings. Unless it is said below, a deep level stays put while those edges move, so its depth changes by that edge's shift.", "The formation energies and levels are from single points in our DFT code with r²SCAN, at the same k-point, on the structures that VASP relaxed: the perfect cell's and the defect's at charges of +3, +2, +1, 0 and −1, and also as the trapped hole distorts it. The elements' energies are our DFT code's too, as the chemical potentials are. The structures, the spins, the orbitals that decide which states count, the changes in the larger supercell and the relaxation that follows a capture are VASP's. So are r²SCAN's own gap and band edges above, and the energy by which the perfect crystal traps a carrier, which therefore compares only roughly with the energies here. Any other structure's energy is VASP's, plus the two codes' difference at the nearest of those charges.", "With r²SCAN, VASP also relaxed the states that are stable or nearly so in a larger supercell, of 224 atoms whose images lie 14.7 Å apart, and corrected them likewise. That changed their energies by +0.03 eV at +3, −0.02 eV at +2, +0.06 eV at +1, −0.01 eV at 0 and −0.01 eV at −1. The results include those changes, while the structures, the relaxation that follows a capture and any other state's energy are the first cell's. Counting from the valence-band top, the first cell alone gave (+3/+2) at 1.58 eV; (+2/−1) at 2.24 eV. Not all of that is settled.", "At a charge of −1, it has 2 Ti at 1.78 to 1.86 Å, where O had 2 Ti at 1.75 to 2.02 Å. At a charge of +2, with one unpaired electron and 86% of the atoms' spin on one N and one O, it has 1 O at 1.35 Å and 2 Ti at 1.94 to 2.19 Å, where O had 2 Ti at 1.75 to 2.02 Å, and one O atom has moved 1.2 Å towards the defect's site. At a charge of +3, it has 1 O at 1.26 Å, where O had 2 Ti at 1.75 to 2.02 Å (of which 2 Ti are now 2.04 to 2.25 Å away), and one O atom has moved 1.4 Å towards the defect's site.", "These energies put the crystal 9 meV per atom above its competing phases of other formulas, which is within the functional's error, so it is taken as level with them, which narrows the chemical potentials' range or fixes them.", "At a charge of 0 the defect can capture an electron from the conduction-band bottom, which frees 2.55 eV. The atoms then move, by 2.6 amu^½ Å in mass-weighted distance, and give 1.21 eV to phonons, so the emission peaks at 1.34 eV. Of that relaxation, 0.28 eV is the correction for the cell's size, mostly for the ions' polarisation beyond it. The motion and its forces are only those within the cell. By the forces that set off that motion, the phonons' mean energy is 66 meV. That makes the band 0.66 eV wide at half its height in the cold, and 0.72 eV at 300 K. The classical barrier to capture and the Huang–Rhys factor are too sensitive to the small forces that were left on the initial structure to be given. Any error in HSE06's gap passes into these energies. This capture is at the level (0/−1), 1.89 eV above the valence-band top and 2.55 eV below the conduction-band bottom. That isn't among the levels above, since the state at a charge of 0 misses being stable by 0.36 eV where it comes nearest. In that state, with one unpaired electron and 68% of the atoms' spin on one N, it has 2 Ti at 1.88 to 1.98 Å, where O had 2 Ti at 1.75 to 2.02 Å. Stiff modes rule the phonons' mean energy, so a Huang–Rhys factor made from it would be a lower bound. The electron is taken from its band's edge, though by this method it first traps itself in this crystal, by 0.24 eV, which would lower the zero-phonon line by as much. In our tests in GaN, this method's emission peaks were 0.15 to 0.9 eV too low.", "The spin isn't settled, since in the first supercell, with two unpaired electrons the charge of +3 lies only about 0.02 eV higher than with none.", "The levels on the other sites are only for information, and are from r²SCAN's energies in the first supercell, counted from HSE06's valence-band top. On O2 it costs 0.44 eV less in mid-gap, and has (+3/−1) at 1.76 eV. On O1 it costs 0.25 eV less in mid-gap, and has (+3/+2) at 1.11 eV; (+2/−1) at 2.08 eV.", "The closed shell at a charge of +1 came out unstable beside a stable open one, from whose structure it wasn't started. So a lower form or spin of it may have been missed, and its energy and levels aren't settled. That charge may be the lowest in mid-gap, so the energy there isn't settled.", "These numbers aren't settled, and are only for information. The charges that came out stable are +3, +2 and −1. With the Fermi level at the valence-band top, the formation energy came out at 0.66 eV at a charge of +1. Counted from the valence-band top, the runs put the level (+2/−1) at 2.25 eV. In mid-gap the formation energy came out at 2.38 eV.", "N₂ and O₂ are taken as no richer than at 1000 K and 1 bar, and all else is at 0 K. With the Fermi level less than 1.19 eV above the valence-band top its energy is below zero, so it would form until it had pushed the Fermi level back.", "Its structure at a charge of +1 isn't described here, and may differ by bonds that are broken or made. No charge more positive than +3 was calculated, though it may reach one, so a level may be missing, and the formation energy too high. Each charge's spin was chosen at a k-point that splits degenerate levels, and in PBEsol unless another came close there, so a higher one may be the true one. Only the nearest neighbours are listed, so longer bonds may be left out. An element's sites are numbered in the order in which the structure lists them. In such a compound of Ti, HSE06's gap may be too wide as well as too narrow, and the levels' depths err with it. The edges' error also passes into the formation energies of charged states, and of those with a shallow or localised carrier."]}, "run_times": {"this_property": ["Our DFT code, r²SCAN single point, 8 runs: from 21 s (28 atoms, 24 k-points) to 4.7 min (112 atoms, 1 k-point, spin-polarised) on 4 vCPUs, summing to 20 min.", "Our DFT code, HSE06 single point with band energies (28 atoms, 18 k-points, bands at 8 k-points): 3.5 min on 16 vCPUs (AMD EPYC).", "Our DFT code, r²SCAN single point with band energies, 2 runs (28 atoms, 64 k-points): 36 s (bands at 4 k-points) and 83 s (bands at 14 k-points) on 4 vCPUs.", "Our DFT code, r²SCAN DFPT Γ-point phonons, permittivity and Born charges with their ground state (28 atoms, 24 k-points, further k-points of its own for the field's response): 1.8 min on 16 vCPUs (Intel Xeon).", "pydefect, finite-size charge corrections, 109 runs: 2 to 6 s each on 4 vCPUs, summing to 5.2 min.", "Its runs, timed or not, include those on the perfect crystal, and any on an element, but not those behind its hull of competing phases."]}}